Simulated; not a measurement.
{"material": "amorphous SiO₂/largely crystalline HfO₂ with an oxide layer of Mo", "family": "dipole layers between amorphous silica and largely crystalline hafnia", "design": {"dopant": "Mo", "codopant": null, "share": 50}, "added_cations_1e14_per_cm2": {"Mo": 7.26}, "method": "Learned potentials made this structure. NEP89 quenched the two films, and PET-MAD relaxed them, and then, with every mass set to 25 u, melted the middle of the stack at 5000 K, held it at 3200 K for 4.5 ps, cooled it to 1400 K in 9 ps and then to 100 K, and relaxed it. r²SCAN at 500 eV (PAW, Γ point, dipole correction) then relaxed it for up to 12 steps, towards 0.12 eV/Å. Atoms tagged 0 stayed where the potentials put them, and those tagged 2 moved as one body. The undoped stacks' and crystalline oxides' values were calculated beforehand in the DFT code, with the same PAW files. A threshold shift is the vacuum step of a blank, which is the same stack with a layer of HfO₂, less this stack's.", "check_against_measurements": "This method missed its check: for six elements, differences between mean shifts were 0.32 V off, where 0.25 was allowed and predicting no change gives 0.44. That supports a large change's direction, and not its size. The other quantities are unchecked. No measured shift was compared for Mo.", "limits": "There is no silicon channel, gate metal or fixed charge, and the layer was put at the interface by hand. The potentials have no explicit long-range electrostatics. PET-MAD's energies favour large dipoles more than r²SCAN's do, so it probably exaggerates differences between layers. The slab's free faces can set its gap. The melt's height is fixed by an assumed volume for each oxide, which the added thickness mostly repeats.", "note": "This is one small glass. Its step scatters from glass to glass by 0.6 to 1.2 V, depending on the layer, so only the mean of many is a prediction. A state's shares are as the DFT code divides it among the atoms, and another division would give other shares.", "zero_of_the_shifts": "The blank only adds HfO₂ to HfO₂, which should shift nothing, yet its vacuum step lies 0.26 ± 0.05 V from that of the stack with no layer, for an unknown cause. So the zero of these shifts is unsure by about that much, and those from the blank were mostly more negative than the measured ones. This layer's mean shift is negative from the blank and positive from the stack with no layer, so the calculation doesn't show which way it moves a threshold.", "threshold_shift_of_all_cells_V": {"mean": -0.252, "standard_error": 0.083, "cells": 124, "mean_from_the_stack_with_no_layer": 0.008}, "r2SCAN": {"vacuum_step_hafnia_less_silica_eV": -0.382, "slab_gap_eV": 2.049, "highest_filled_state_shares": {"O": 0.94, "Si": 0.0, "Hf": 0.06, "Mo": 0.0}, "lowest_empty_state_shares": {"O": 0.39, "Si": 0.0, "Hf": 0.02, "Mo": 0.59}, "threshold_shift_V": -1.21, "largest_force_left_eV_per_angstrom": 0.111, "dopants": {"Mo": {"effective_coordination_number": 4.11, "oxygen_bond_angstrom": 1.807, "share_of_its_oxygens_on_Si": 0.12, "share_of_its_oxygens_on_Hf": 0.53}}, "Si_O_Si_bridges": 46, "oxygens_on_one_Si": 4, "O_O_bonds": 0}, "structure_from_the_learned_potentials": {"cell_angstrom": [10.5, 10.5, 31.0], "elements": "O O O Si O Si O Si O O O Si Si O Si O Si O O Si O O O Si Si O O O Si Si O Si O Si O Si O Si O Si O O Si O Si O O O O Si O O O O O O O O O O Si O Si O Si O O O O O Si O O O O O Hf O Hf Hf Hf Hf O O O O Hf O O Hf O O Hf O O Hf O O Hf O O O Hf O O O O Hf O Hf Hf O O O Hf O Hf O Hf O Hf O O Hf O O O O O O O O O O Hf Hf O Hf O Hf O O Hf O Mo Mo Mo Mo O O O O Mo O O O O Mo Mo O O O O O O O O O O O O O O Mo O O", "tags": "00010110010111000001011011011100011010101001101101001010110000110101000111112111221121212222221222112111212122122211121211122221211211212212211211111111111111111111111111111111", "positions_angstrom": [[5.747, 2.725, 7.764], [1.735, 3.892, 5.795], [0.318, 4.396, 7.942], [6.377, 2.986, 9.261], [6.294, 5.914, 7.624], [4.846, 4.472, 11.574], [1.609, 3.86, 10.058], [0.259, 4.372, 6.315], [9.318, 0.576, 5.534], [9.307, 5.255, 13.165], [5.131, 6.697, 5.528], [10.487, 8.681, 11.856], [0.702, 5.018, 9.384], [1.359, 1.979, 11.862], [8.843, 1.992, 6.194], [10.344, 5.91, 5.911], [7.461, 5.685, 8.726], [9.013, 8.357, 6.174], [1.593, 8.544, 7.898], [7.577, 8.972, 12.485], [6.5, 4.325, 5.573], [5.502, 8.584, 9.974], [0.22, 10.167, 12.572], [5.953, 2.95, 6.175], [1.576, 8.004, 9.402], [6.375, 7.939, 12.201], [3.918, 0.04, 8.761], [10.087, 5.414, 10.55], [10.478, 5.721, 12.119], [4.192, 8.936, 9.111], [9.634, 3.344, 5.704], [9.035, 6.769, 6.376], [1.346, 0.962, 8.566], [1.897, 3.493, 11.606], [3.165, 10.001, 15.553], [6.416, 5.857, 5.995], [0.441, 8.707, 10.303], [2.049, 9.017, 6.415], [7.124, 1.767, 10.033], [10.226, 0.905, 8.597], [7.142, 6.512, 10.068], [4.352, 7.884, 7.867], [3.193, 3.701, 6.524], [1.52, 6.4, 9.248], [5.9, 7.24, 10.821], [0.735, 9.336, 5.558], [2.975, 8.45, 10.065], [4.802, 6.067, 11.121], [9.304, 1.963, 7.763], [8.251, 1.085, 10.966], [8.743, 6.346, 7.948], [9.842, 10.011, 7.87], [1.048, 4.537, 12.554], [4.4, 3.028, 5.61], [8.923, 8.332, 11.907], [3.531, 5.275, 7.004], [5.291, 3.608, 10.267], [3.419, 3.796, 11.941], [7.236, 1.981, 5.859], [2.794, 10.474, 6.523], [9.833, 9.723, 6.27], [7.792, 6.409, 5.42], [0.087, 1.325, 12.656], [9.384, 8.944, 17.925], [3.943, 6.858, 6.631], [9.559, 0.738, 10.055], [7.516, 4.09, 9.043], [0.582, 7.221, 12.393], [2.828, 7.73, 5.817], [3.059, 2.506, 7.646], [2.815, 0.906, 7.875], [7.447, 10.402, 11.743], [9.064, 7.931, 21.909], [5.753, 5.26, 21.668], [5.602, 0.165, 21.627], [5.518, 2.741, 21.956], [0.368, 5.551, 25.149], [7.282, 9.941, 19.901], [7.226, 5.941, 18.22], [0.347, 6.491, 21.491], [2.12, 8.215, 24.045], [7.367, 5.551, 25.149], [7.772, 7.435, 16.685], [6.763, 2.399, 19.929], [7.369, 6.804, 23.566], [1.993, 0.172, 21.662], [9.118, 8.214, 24.047], [3.489, 7.675, 19.768], [7.366, 4.08, 23.762], [5.615, 2.964, 24.051], [0.367, 9.33, 23.762], [9.116, 4.403, 25.577], [7.369, 0.299, 25.155], [7.366, 1.553, 23.574], [3.942, 2.681, 19.986], [0.368, 0.298, 25.156], [5.622, 9.652, 25.577], [2.118, 4.401, 25.579], [4.174, 5.905, 18.076], [4.0, 5.12, 20.042], [7.37, 9.332, 23.758], [5.551, 7.894, 21.69], [7.636, 6.311, 21.487], [8.092, 7.221, 19.673], [5.613, 1.596, 25.528], [8.823, 1.61, 18.474], [2.116, 6.844, 25.517], [2.05, 9.185, 20.241], [5.618, 6.846, 25.519], [3.866, 5.551, 25.147], [7.406, 1.135, 21.447], [3.864, 4.078, 23.759], [9.116, 9.65, 25.58], [9.119, 1.594, 25.528], [2.276, 3.922, 20.208], [9.278, 5.359, 21.812], [5.45, 9.108, 19.985], [2.115, 1.591, 25.53], [9.115, 9.03, 20.107], [5.615, 4.406, 25.573], [3.848, 1.244, 21.459], [5.734, 5.811, 16.471], [3.373, 7.212, 16.743], [2.116, 2.961, 24.054], [0.367, 6.803, 23.564], [3.868, 6.804, 23.564], [2.12, 9.649, 25.575], [4.959, 9.656, 17.874], [9.12, 6.844, 25.521], [2.112, 2.726, 21.913], [3.789, 10.266, 19.999], [0.367, 1.551, 23.572], [0.321, 0.017, 19.611], [0.402, 0.418, 16.883], [9.116, 2.963, 24.053], [3.87, 6.599, 21.469], [3.865, 1.552, 23.572], [5.62, 8.215, 24.045], [0.438, 5.186, 19.624], [3.87, 0.298, 25.155], [3.872, 9.331, 23.761], [9.075, 2.49, 21.919], [0.263, 1.358, 21.487], [0.368, 4.078, 23.762], [0.42, 5.238, 17.819], [5.771, 3.86, 20.306], [9.91, 3.923, 14.404], [10.486, 1.615, 18.248], [5.285, 8.407, 15.484], [5.695, 7.141, 18.791], [8.472, 3.636, 15.209], [9.152, 0.033, 21.534], [6.848, 7.676, 15.226], [0.406, 7.929, 20.05], [6.839, 6.207, 14.283], [0.111, 2.164, 14.086], [0.344, 3.142, 17.429], [5.375, 4.7, 14.802], [0.384, 9.026, 17.038], [0.168, 8.623, 15.421], [5.742, 4.321, 12.905], [2.086, 5.404, 21.596], [0.684, 6.914, 17.422], [9.092, 1.846, 12.155], [0.388, 4.79, 15.535], [2.108, 9.181, 17.924], [2.367, 4.768, 18.068], [0.819, 2.442, 19.789], [9.135, 5.174, 17.648], [7.66, 8.979, 14.129], [5.479, 3.17, 15.485], [3.731, 5.08, 14.715], [7.403, 4.837, 19.984], [3.737, 8.992, 16.789], [2.194, 7.957, 21.942], [5.642, 4.4, 18.434]]}, "structure_after_r2SCAN": {"cell_angstrom": [10.5, 10.5, 31.0], "elements": "O O O Si O Si O Si O O O Si Si O Si O Si O O Si O O O Si Si O O O Si Si O Si O Si O Si O Si O Si O O Si O Si O O O O Si O O O O O O O O O O Si O Si O Si O O O O O Si O O O O O Hf O Hf Hf Hf Hf O O O O Hf O O Hf O O Hf O O Hf O O Hf O O O Hf O O O O Hf O Hf Hf O O O Hf O Hf O Hf O Hf O O Hf O O O O O O O O O O Hf Hf O Hf O Hf O O Hf O Mo Mo Mo Mo O O O O Mo O O O O Mo Mo O O O O O O O O O O O O O O Mo O O", "tags": "00010110010111000001011011011100011010101001101101001010110000110101000111112111221121212222221222112111212122122211121211122221211211212212211211111111111111111111111111111111", "positions_angstrom": [[5.747, 2.725, 7.764], [1.735, 3.892, 5.795], [0.318, 4.396, 7.942], [6.375, 2.988, 9.258], [6.294, 5.914, 7.624], [4.838, 4.462, 11.53], [1.6, 3.864, 10.04], [0.259, 4.372, 6.315], [9.318, 0.576, 5.534], [9.28, 5.234, 13.115], [5.131, 6.697, 5.528], [10.478, 8.672, 11.854], [0.701, 5.026, 9.376], [1.368, 1.968, 11.822], [8.843, 1.992, 6.194], [10.344, 5.91, 5.911], [7.461, 5.685, 8.726], [9.013, 8.357, 6.174], [1.593, 8.544, 7.898], [7.565, 8.98, 12.514], [6.5, 4.325, 5.573], [5.506, 8.581, 9.958], [0.224, 10.162, 12.558], [5.953, 2.95, 6.175], [1.575, 8.006, 9.404], [6.364, 7.958, 12.181], [3.918, 0.04, 8.761], [10.073, 5.415, 10.524], [10.457, 5.714, 12.095], [4.192, 8.937, 9.11], [9.634, 3.344, 5.704], [9.035, 6.769, 6.376], [1.346, 0.962, 8.566], [1.892, 3.488, 11.582], [2.949, 9.878, 15.396], [6.416, 5.857, 5.995], [0.433, 8.701, 10.299], [2.049, 9.017, 6.415], [7.116, 1.783, 10.055], [10.226, 0.905, 8.597], [7.145, 6.517, 10.063], [4.352, 7.884, 7.867], [3.193, 3.701, 6.524], [1.525, 6.403, 9.242], [5.9, 7.241, 10.812], [0.735, 9.336, 5.558], [2.975, 8.45, 10.062], [4.804, 6.068, 11.114], [9.304, 1.963, 7.763], [8.253, 1.096, 10.978], [8.743, 6.346, 7.948], [9.842, 10.011, 7.87], [1.022, 4.519, 12.526], [4.4, 3.028, 5.61], [8.912, 8.341, 11.918], [3.531, 5.275, 7.004], [5.251, 3.622, 10.2], [3.409, 3.804, 11.901], [7.236, 1.981, 5.859], [2.794, 10.474, 6.523], [9.833, 9.723, 6.27], [7.792, 6.409, 5.42], [0.109, 1.316, 12.639], [9.184, 8.828, 17.76], [3.943, 6.858, 6.631], [9.543, 0.736, 10.045], [7.516, 4.09, 9.043], [0.572, 7.206, 12.372], [2.828, 7.73, 5.817], [3.059, 2.506, 7.646], [2.815, 0.906, 7.875], [7.469, 10.421, 11.782], [8.832, 7.756, 21.74], [5.521, 5.048, 21.51], [5.382, -0.008, 21.454], [5.277, 2.556, 21.789], [0.13, 5.361, 24.985], [7.063, 9.789, 19.73], [7.023, 5.792, 18.086], [0.102, 6.328, 21.33], [1.881, 8.025, 23.88], [7.129, 5.362, 24.985], [7.566, 7.376, 16.624], [6.525, 2.241, 19.765], [7.131, 6.614, 23.401], [1.757, 0.005, 21.5], [8.879, 8.025, 23.883], [3.255, 7.508, 19.591], [7.128, 3.89, 23.597], [5.377, 2.774, 23.887], [0.129, 9.14, 23.597], [8.878, 4.214, 25.412], [7.131, 0.109, 24.991], [7.127, 1.363, 23.409], [3.72, 2.538, 19.825], [0.13, 0.108, 24.991], [5.384, 9.462, 25.412], [1.88, 4.212, 25.414], [3.963, 5.789, 17.961], [3.76, 4.972, 19.893], [7.132, 9.142, 23.594], [5.316, 7.712, 21.525], [7.401, 6.132, 21.329], [7.873, 7.063, 19.523], [5.374, 1.406, 25.363], [8.609, 1.408, 18.295], [1.878, 6.654, 25.352], [1.826, 9.036, 20.07], [5.379, 6.657, 25.354], [3.628, 5.361, 24.983], [7.194, 0.969, 21.276], [3.626, 3.888, 23.594], [8.877, 9.46, 25.415], [8.881, 1.404, 25.363], [2.044, 3.767, 20.064], [9.041, 5.19, 21.657], [5.234, 8.963, 19.837], [1.877, 1.402, 25.365], [8.886, 8.866, 19.932], [5.377, 4.216, 25.409], [3.626, 1.087, 21.296], [5.619, 5.741, 16.318], [3.196, 7.084, 16.564], [1.877, 2.771, 23.89], [0.129, 6.613, 23.399], [3.63, 6.614, 23.399], [1.882, 9.459, 25.41], [4.738, 9.539, 17.732], [8.882, 6.655, 25.357], [1.89, 2.552, 21.741], [3.564, 10.114, 19.847], [0.129, 1.361, 23.408], [0.116, -0.121, 19.422], [0.222, 0.292, 16.714], [8.877, 2.773, 23.888], [3.62, 6.445, 21.31], [3.626, 1.362, 23.407], [5.382, 8.025, 23.88], [0.196, 5.038, 19.484], [3.632, 0.109, 24.99], [3.634, 9.141, 23.596], [8.838, 2.31, 21.737], [0.041, 1.191, 21.317], [0.129, 3.888, 23.597], [0.227, 5.139, 17.68], [5.532, 3.686, 20.15], [9.89, 3.886, 14.333], [10.269, 1.485, 18.069], [5.119, 8.33, 15.324], [5.482, 7.004, 18.655], [8.445, 3.577, 15.109], [8.943, -0.14, 21.352], [6.698, 7.585, 15.143], [0.181, 7.783, 19.889], [6.76, 6.129, 14.165], [0.143, 2.146, 14.062], [0.059, 3.043, 17.286], [5.38, 4.574, 14.716], [0.209, 8.902, 16.913], [0.037, 8.476, 15.294], [5.77, 4.228, 12.812], [1.844, 5.237, 21.448], [0.498, 6.829, 17.342], [9.123, 1.874, 12.135], [0.343, 4.767, 15.474], [1.928, 9.046, 17.767], [2.136, 4.636, 17.912], [0.586, 2.301, 19.621], [8.936, 5.101, 17.465], [7.595, 8.936, 14.145], [5.654, 3.061, 15.391], [3.703, 4.759, 14.608], [7.176, 4.664, 19.814], [3.572, 8.86, 16.599], [1.966, 7.788, 21.768], [5.392, 4.29, 18.257]]}, "run_times": ["melt and quench of 2 cells with the learned potential PET-MAD, 64 runs (176 atoms): 2,245 to 7,920 s each on 4 vCPUs (AMD EPYC, Intel Xeon).", "r²SCAN relaxation, 128 runs (176 atoms): 134 to 1,519 s each on 16 vCPUs (AMD EPYC, Intel Xeon).", "HSE06 single point, 4 runs (176 atoms): 613 to 1,022 s each on 16 vCPUs (AMD EPYC, Intel Xeon)."]}